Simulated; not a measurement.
{"formula": "Cu2Au2Sn", "space_group": "P4/mbm", "property": "Mössbauer parameters", "of": {"nucleus": "197Au"}, "method": {"name": "r²SCAN", "program": "dft", "known_error": "Those of linear gold(I) were 11 to 38% too small, and those of square-planar gold(III) up to 1.9 mm/s off, most of all where the measured one is near zero."}, "notes": ["Spin–orbit coupling is left out, which can move the gradients at and beside Au and Sn. In our tests it moved some heavy elements' by next to nothing, and Bi's in Bi₂Se₃ by over half."], "structure": {"cell": {"a": 7.413, "c": 3.046}, "sites": [["Cu", "4g", 0.1571, 0.6571, 0], ["Au", "4h", 0.3613, 0.8613, 0.5], ["Sn", "2b", 0, 0, 0.5]], "relaxed_in": "r²SCAN", "starting_structure": "a calculated one from the Alexandria database"}, "values": {"sites": {"Au": {"isomer_shift_mm_per_s": null, "quadrupole_splitting_mm_per_s": 1.31, "Vzz_1e21_V_per_m2": 12.2, "asymmetry": 0.27, "Vzz_axis": "at right angles to c"}}}, "ground_state": {"method": "r²SCAN", "program": "dft", "energy_above_hull_meV_per_atom": 99, "magnetic_order": "none"}, "notes_on_the_results": {"notes": ["The parameters are for atoms at rest. Velocities are for the γ ray of 77.3 keV. The splitting has the sign of eQVzz, for the ground level's tabulated quadrupole moment Q of +547 mb (Stone, IAEA, INDC(NDS)-0833, 2021).", "At Au the isomer shift comes out as +2.44 mm/s.", "By Löwdin's projections in the DFT code, Au's d orbitals hold 9.73 electrons, and dxy + dx²−y² − (dxz + dyz)/2 − dz² is +0.04, with z along the axis of Vzz. These counts move charge from anions to cations, so they compare only between sites with like neighbours, and to about 0.03 electron. A positive imbalance makes Vzz more positive, but uneven p orbitals, which aren't counted, often outweigh it.", "The isomer shift is against a source in Pt, from the density at the nucleus by a straight line that is fitted to the measured shifts of 12 sites. It misses those by nearly a fifth of their range, so the shift isn't given as a value."]}, "run_times": {"this_property": ["r²SCAN single point with electric field gradients (10 atoms, 2,304 k-points): 2.4 min on 4 vCPUs (Intel Xeon).", "r²SCAN single point with electric field gradients on a coarser k-mesh as a check (10 atoms, 1,100 k-points): 86 s on 4 vCPUs (Intel Xeon).", "r²SCAN single point (10 atoms, 500 k-points): 79 s on 4 vCPUs (Intel Xeon).", "Together these used 20 vCPU-minutes."]}}